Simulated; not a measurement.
{"formula": "W2Fe", "space_group": "I4/mcm", "property": "optical response and colour of a metal", "method": {"name": "r²SCAN", "program": "dft", "known_error": "In our tests on 21 metals, its reflectance near 633 nm missed the measured one by 4 percentage points in the median, but by 19 to 28 in copper, TiN and AuAl₂, and in an earlier test by 38 in VN."}, "notes": ["The spectrum is that of independent particles, without local fields or spin–orbit coupling. The free electrons' damping isn't calculated, but taken as 0.1 eV. The transitions between bands are smeared by 0.1 eV, and their lifetimes, which would smooth peaks and dips, are left out.", "A reflectance is a flat surface's at normal incidence, and the colour is that of its mirror reflection in daylight. They and ε are means over polarisations. The film is free-standing and has that mean ε, and the sunlight is AM1.5G. The sphere is far smaller than the wavelength, and a value for a range is a mean over photon energy.", "The lowest plasmon is taken as the first energy at which ε₁ rises through zero with an ε₂ under 2, or under 5 if that zero is sharp.", "The remaining notes are on the crystal's structure and ground state.", "r²SCAN puts the magnetic metals Cr, Fe and Co too low in energy beside many of their compounds, so one that has been made can seem unstable, most of all where that element is among its competing phases."], "caution": "The crystal's structure or ground state is in some doubt; see the notes after the results.", "values": {"unscreened_plasma_energy_of_free_electrons_eV": 3.01, "polarisation_of_plasmon_and_onset": "none, as they are those of the mean ε", "lowest_plasmon_eV": null, "interband_onset_eV": null, "reflectance_percent": {"450 nm": 54, "550 nm": 58, "633 nm": 59, "650 nm": 59}, "permittivity_at_633_nm": {"ε1": 7.9, "ε2": 35}, "interband_ε2": {"0.5 eV": 70, "0.75 eV": 63, "1 eV": 45, "1.25 eV": 42, "1.5 eV": 37, "2 eV": 34, "3 eV": 25, "5 eV": 16}, "colour_CIELAB": {"L*": 81, "a*": 0, "b*": 3, "C*": 3}, "sunlight_absorbed_by_an_opaque_piece_percent": 40, "daylight_through_a_10_nm_film_percent": 14, "width_of_hyperbolic_range_eV": 0.0, "absorption_of_a_small_sphere_in_water_um2_per_um3": {"400 to 700 nm": 8.6, "700 to 1350 nm": 3.2}, "mean_interband_ε2_from_800_to_2500_nm": 50}, "structure": {"cell": {"a": 5.899, "c": 4.848}, "sites": [["W", "8h", 0.1606, 0.6606, 0], ["Fe", "4a", 0, 0, 0.25]], "relaxed_in": "r²SCAN", "starting_structure": "a calculated one from the Alexandria database"}, "ground_state": {"method": "r²SCAN", "program": "dft", "energy_above_hull_meV_per_atom": 263, "magnetic_order": "none"}, "notes_on_the_results": {"notes": ["The free electrons' plasma energy is 3.01 eV (3.0 across c and 3.1 along c). The mean ε₁ first rises through zero at 0.30 eV, but with an ε₂ of 106 that is too damped to count as a plasmon. The mean ε has no plasmon up to 24 eV.", "The mean ε₂ of the transitions between bands is already over 1 at 0.3 eV, the lowest energy that is looked at, so no onset is given.", "At 633 nm, depending on the polarisation, it reflects 60% across c and 58% along c, a contrast of 3 points by the unrounded values.", "The absorption of a small sphere of it in water has no strong, clear peak between 0.5 and 5 eV, but rises to 30 μm² per μm³ by 5 eV. The sphere's plasmon needs ε₁ near −3.5 and a small ε₂.", "From 4.01 eV to 4.45 eV, ε₁ is negative for one polarisation and positive for another, and that is the widest of several such stretches. But to count as hyperbolic it has to be larger in size than ε₂ in both, and no such range is 0.05 eV wide. Within that stretch it comes nearest at 4.18 eV, where ε is −2.3 + 22i across c and 2.6 + 24i along c.", "The remaining notes are on the crystal's structure and ground state.", "Another structure of this formula, one built by analogy with a form of W₂Os, in space group P4_2/mnm, lies 123 meV per atom below the crystal."]}, "run_times": {"this_property": ["r²SCAN single point with independent-particle optics (6 atoms, 9×9×9 k-mesh, 102 bands, k·p interpolation between the k-points): 75 s on 4 vCPUs (Intel Xeon)."]}}